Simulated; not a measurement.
{"formula": "LiSr3SbO6", "space_group": "R-3c", "property": "electronic permittivity and Born charges", "method": {"name": "HSE06 perturbation theory, with the ions held, on the structure from r²SCAN", "program": "dft", "known_error": "In our tests of HSE06 on 19 crystals without moments, the electronic permittivity was typically 2% from the measured one, and at worst 35% too low."}, "notes": ["The indices and the reflectance, at normal incidence, hold well below the gap and above the vibrations, and the polarisability is by Clausius and Mossotti's relation. A single permittivity is a mean over directions, and the single index and the reflectance follow from the mean electronic permittivity. The principal indices are listed lowest first, and the birefringence is their spread.", "Tensors have x along a and y in the plane of a and b, and a Born tensor is that of the atom at its site's listed position, with a row for each direction of the field.", "The structure's stability wasn't tested in HSE06.", "The values leave out spin–orbit coupling.", "The remaining notes are on the crystal's structure and ground state.", "The gap in r²SCAN is typically 20 to 30% too narrow, by our tests."], "structure": {"cell": {"a": 9.785, "c": 11.204}, "sites": [["Li", "6a", 0, 0, 0.25], ["Sr", "18e", 0.3517, 0, 0.25], ["Sb", "6b", 0, 0, 0], ["O", "36f", 0.0236, 0.1757, 0.3953]], "relaxed_in": "r²SCAN", "starting_structure": "a calculated one from the Materials Project"}, "values": {"electronic_permittivity": 3.3, "refractive_index": 1.82, "principal_refractive_indices": [1.802, 1.823, 1.823], "birefringence": 0.021, "reflectance_below_the_gap": 0.084, "electronic_polarisability_Å3_per_formula_unit": 16.0, "electronic_permittivity_tensor": [[3.32, 0, 0], [0, 3.32, 0], [0, 0, 3.25]], "born_charges_e": [{"site": "Li", "mean": 1.08, "tensor": [[0.89, 0, 0], [0, 0.89, 0], [0, 0, 1.47]]}, {"site": "Sr", "mean": 2.48, "tensor": [[2.5, 0, 0], [0, 2.58, 0.27], [0, 0.27, 2.37]]}, {"site": "Sb", "mean": 4.33, "tensor": [[4.45, 0.02, 0], [-0.02, 4.45, 0], [0, 0, 4.1]]}, {"site": "O", "mean": -2.14, "tensor": [[-1.99, 0.23, -0.2], [0.21, -2.33, 0.42], [-0.21, 0.44, -2.11]]}]}, "ground_state": {"method": "r²SCAN", "program": "dft", "energy_above_hull_meV_per_atom": 0, "magnetic_order": "none"}, "run_times": {"this_property": ["HSE06 single point (22 atoms, 3×3×3 k-mesh): 19 s on 16 vCPUs (AMD EPYC).", "HSE06 DFPT permittivity and Born charges with their ground state (22 atoms, 3×3×3 k-mesh, further k-points of its own for the field's response): 64 s on 32 vCPUs (AMD EPYC).", "Together these used 39 vCPU-minutes."]}}